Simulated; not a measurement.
{"formula": "Rb2TeBr6", "space_group": "Fm-3m", "property": "relaxed structure and ground state", "method": {"name": "r²SCAN0", "program": "dft", "in_general": "The crystal is relaxed with density functional theory in a plane-wave PAW code, using r²SCAN0, a hybrid of r²SCAN with a quarter of exact exchange, with spin. DFT starts from a learned potential's guess (PET-MAD or PET-OMat) where that lies near the starting structure, and from the starting structure too where the guess goes far. A few collinear magnetic orders are tried wherever a moment survives, and the relaxation keeps the starting symmetry unless such an order lowers it. All this is at 0 K, for perfectly ordered crystals, without zero-point energy, spin–orbit coupling, a Hubbard U or long-range dispersion forces. Here r²SCAN relaxes each crystal first and searches its magnetic orders. r²SCAN0 then relaxes it again on a coarser k-mesh, and its energy is corrected to the usual mesh by the change that r²SCAN shows between the two. In HSE06, where we tested it, that leaves an error of about 2 meV per atom in an insulator, and up to 20 in a metal. Where both functionals give a crystal no moments and a gap of over 0.15 eV, and r²SCAN shows that the coarser mesh displaces its structure, that is corrected in the same way.", "caveats": ["r²SCAN0 is meant for wide gaps. In our tests, those that it put under 5 eV were 0.8 eV too wide on average."]}, "structure": {"cell": {"a": 10.839}, "sites": [["Rb", "8c", 0.25, 0.25, 0.25], ["Te", "4a", 0, 0, 0], ["Br", "24e", 0.2483, 0, 0]], "relaxed_in": "r²SCAN0", "starting_structure": "a calculated one from the Materials Project", "before_relaxation": {"space_group": "Fm-3m", "cell": {"a": 11.128}, "sites": [["Rb", "8c", 0.25, 0.25, 0.25], ["Te", "4a", 0, 0, 0], ["Br", "24e", 0.2457, 0, 0]]}}, "values": {"volume_Å3_per_atom": 35.38, "density_g_per_cm3": 4.06, "formation_energy_eV_per_atom": -1.195, "band_gap_eV": 3.33, "least_direct_gap_eV": 3.63, "magnetic_order": "none"}, "notes_on_the_results": {"notes": ["Relaxed Rb₂TeBr₆: space group Fm-3m, 9 atoms in the primitive cell, 35.38 Å³ per atom, 4.06 g/cm³", "Neighbours: Rb has 12 Br at 3.83 Å [RbBr₁₂ cuboctahedron]. Te has 6 Br at 2.69 Å [TeBr₆ octahedron]. Br has 1 Te at 2.69 Å and 4 Rb at 3.83 Å.", "Formation energy: −1.195 eV per atom, from bcc Rb (space group Im-3m), trigonal Te (space group P3_121) and solid Br₂ (space group Cmce).", "Magnetism: no moments.", "r²SCAN had relaxed the crystal to 35.71 Å³ per atom.", "Band gap (r²SCAN0): 3.33 eV, indirect, from W to L. The least direct gap is 3.63 eV, at L. On this structure r²SCAN's gap is 2.19 eV, and its least direct gap is 2.46 eV. r²SCAN0 is meant for wide gaps. In our tests, those that it put under 5 eV were 0.8 eV too wide on average."]}, "run_times": {"this_calculation": ["The learned potential PET-MAD, first guess at the structure, which DFT may not use (9 atoms): 13 s on 4 vCPUs (AMD EPYC).", "r²SCAN single point, 3 runs (9 atoms): from 4 s (16 k-points) to 5 s (5×5×5 k-mesh) on 4 vCPUs, summing to 14 s.", "r²SCAN relaxation, 2 runs (9 atoms): 5 s (5×5×5 k-mesh, 2 steps) and 7 s (3×3×3 k-mesh, 5 steps) on 4 vCPUs (AMD EPYC).", "r²SCAN0 relaxation (9 atoms, 16 k-points, 4 steps): 13 s on 16 vCPUs (AMD EPYC).", "r²SCAN single point with band energies, 2 runs (9 atoms, 3×3×3 k-mesh): 7 s (bands at 13 k-points) and 8 s (bands at 22 k-points) on 4 vCPUs (Intel Xeon).", "r²SCAN0 single point with band energies (9 atoms, 3×3×3 k-mesh, bands at 2 k-points): 21 s on 16 vCPUs (Intel Xeon).", "Together these used 13 vCPU-minutes."]}}